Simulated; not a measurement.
{"formula": "SrGa2Br6", "space_group": "R3", "property": "electric field gradients and quadrupole couplings", "method": {"name": "r²SCAN+rVV10", "program": "dft", "known_error": "In our tests on 74 crystals, 83 quadrupole couplings of various elements lay typically 10% from the measured ones, and within 25% four times in five, though small ones can be far off."}, "notes": ["The gradients are for atoms at rest. Vzz is the tensor's principal value of largest size. A coupling is the size of eQVzz/h, for the isotope's tabulated quadrupole moment Q (Stone, IAEA, INDC(NDS)-0833, 2021). A site's number counts its element's sites in the structure's order.", "The remaining notes are on the crystal's structure and ground state.", "The gap of a halide in r²SCAN+rVV10 is typically 25 to 35% too narrow, by our tests."], "structure": {"cell": {"a": 6.894, "c": 21.972}, "sites": [["Sr", "3a", 0, 0, 0], ["Ga", "3a", 0, 0, 0.2785], ["Ga", "3a", 0, 0, 0.387], ["Br", "9b", 0.0105, 0.3418, 0.0929], ["Br", "9b", 0.0126, 0.6732, 0.9061]], "relaxed_in": "r²SCAN+rVV10", "starting_structure": "a calculated one from the Open Quantum Materials Database"}, "values": {"sites": {"Sr": {"Vzz_1e21_V_per_m2": -3.95, "asymmetry": 0.0, "isotope": "87Sr", "quadrupole_coupling_size_MHz": 29.1, "highest_NQR_line_MHz": 4.85}, "Ga1": {"Vzz_1e21_V_per_m2": -8.65, "asymmetry": 0.0, "isotope": "69Ga", "quadrupole_coupling_size_MHz": 35.8, "highest_NQR_line_MHz": 17.9}, "Ga2": {"Vzz_1e21_V_per_m2": -8.69, "asymmetry": 0.0, "isotope": "69Ga", "quadrupole_coupling_size_MHz": 36.0, "highest_NQR_line_MHz": 18.0}, "Br1": {"Vzz_1e21_V_per_m2": 29.8, "asymmetry": 0.36, "Vzz_axis": "towards a neighbouring Ga", "isotope": "79Br", "quadrupole_coupling_size_MHz": 222, "highest_NQR_line_MHz": 114}, "Br2": {"Vzz_1e21_V_per_m2": 29.9, "asymmetry": 0.35, "Vzz_axis": "towards a neighbouring Ga", "isotope": "79Br", "quadrupole_coupling_size_MHz": 223, "highest_NQR_line_MHz": 114}}}, "ground_state": {"method": "r²SCAN+rVV10", "program": "dft", "energy_above_hull_meV_per_atom": 16, "magnetic_order": "none"}, "notes_on_the_results": {"notes": ["By Löwdin's projections, Br1's p orbital along the axis of Vzz holds 1.58 electrons, and the two across it 1.87 each on average; Br2's p orbital along the axis of Vzz holds 1.58 electrons, and the two across it 1.87 each on average. These counts move charge from anions to cations, so they compare only between sites with like neighbours, and to about 0.03 electron. In our tests such counts followed large changes of a gradient, but not always those of about 10%."]}, "run_times": {"this_property": ["r²SCAN+rVV10 single point with electric field gradients (9 atoms, 196 k-points): 34 s on 4 vCPUs (AMD EPYC).", "r²SCAN+rVV10 single point (9 atoms, 196 k-points): 56 s on 4 vCPUs (Intel Xeon).", "Together these used 6.0 vCPU-minutes."]}}